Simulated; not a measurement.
{"formula": "CsUTeO6", "space_group": "Imma", "property": "Bader charges", "method": {"name": "r²SCAN, with Bader's analysis of the density", "program": "our DFT code", "known_error": "In our tests on over 100 crystals, our DFT code's and VASP's mean charges of an element differed by 0.01 e in the median, and by about 0.3 e at most, in perchlorates, where our DFT code's match a calculation with all the electrons."}, "notes": ["Sites are numbered by element in the order of the structure's list, and are given only where an element's atoms differ by 0.05 e or more.", "A Bader charge is not an oxidation state: in a salt it's usually smaller, and in an alloy it also counts how the atoms share the space.", "Our own script averages the atoms' charges, and gives any maximum of the density on a bond between two like atoms of a non-metal or metalloid to those atoms.", "The values leave out spin–orbit coupling.", "The remaining notes are on the crystal's structure and ground state.", "A partly filled 5f shell has several states in r²SCAN, and a calculation can end in one that is up to 0.1 eV per atom above the lowest, with another gap and another ranking of the magnetic orders.", "The ground state's moments on uranium are the spins alone, without the orbital moments that spin–orbit coupling brings. The real moments on uranium, and their order, may be quite different, or they may vanish.", "r²SCAN puts the filled 5f levels of uranium too high and the empty ones too low, so the real gap may be much wider than r²SCAN's, as it was by 1.5 to 2 eV in our tests of three dioxides.", "With spin–orbit coupling a gap in r²SCAN is usually too narrow, so it needn't be nearer the real one than the gap without.", "r²SCAN can choose the wrong magnetic order, or give one to a crystal that really has none."], "structure": {"cell": {"a": 7.366, "b": 7.84, "c": 10.871}, "sites": [["Cs", "4e", 0, 0.25, 0.6167], ["U", "4a", 0, 0, 0], ["Te", "4c", 0.25, 0.25, 0.25], ["O", "4e", 0, 0.25, 0.3098], ["O", "4e", 0, 0.25, 0.9282], ["O", "16j", 0.2035, 0.0764, 0.1309]], "relaxed_in": "r²SCAN", "starting_structure": "a calculated one from the Alexandria database"}, "values": {"mean_charges_e": {"Cs": 0.92, "U": 2.88, "Te": 3.5, "O": -1.21}, "charges_of_unlike_sites_e": {"O1": -1.26, "O2": -1.16, "O3": -1.22}, "mean_basin_volumes_Å3": {"Cs": 39.2, "U": 15.4, "Te": 8.4, "O": 15.7}}, "ground_state": {"method": "r²SCAN", "program": "our DFT code", "energy_above_hull_meV_per_atom": 0, "magnetic_order": "antiferromagnetic"}, "run_times": {"this_property": ["Our DFT code, r²SCAN single point with Bader charges (18 atoms, 5×5×5 k-mesh, spin-polarised): 51 s on 16 vCPUs (Intel Xeon)."]}}